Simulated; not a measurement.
{"formula": "K3Fe2O4", "space_group": "Fdd2", "property": "electric field gradients and quadrupole couplings", "method": {"name": "r²SCAN+U (U = 2.5 eV on Fe)", "program": "dft", "known_error": "In our tests on 74 crystals, none a known magnet or with a U, 83 quadrupole couplings lay typically 10% from the measured ones, but small ones can be far off, and in four salts with nearly degenerate d orbitals Fe's Mössbauer splittings were mostly 1.6 to 3 times too large."}, "notes": ["The gradients are for atoms at rest. Vzz is the tensor's principal value of largest size. A coupling is the size of eQVzz/h, for the isotope's tabulated quadrupole moment Q (Stone, IAEA, INDC(NDS)-0833, 2021). A site's number counts its element's sites in the structure's order.", "The gradients are those of the magnetic state, whose order, uneven filling of the orbitals or slight distortion can give a site a gradient or an asymmetry that the structure's symmetry forbids. Where it makes a site's atoms differ, the largest is given. An NQR line leaves out the hyperfine field of that order, which would split it.", "The remaining notes are on the crystal's structure and ground state.", "In our tests on oxides, the gap in r²SCAN with a U missed measured ones by 0.5 eV on average, and was about as often too wide as too narrow.", "r²SCAN+U can choose the wrong magnetic order, or give one to a crystal that really has none.", "With a U, an order of the d orbitals can distort a crystal far more than it really does."], "caution": "Some of these results are doubtful; see the notes after them.", "structure": {"cell": {"a": 5.985, "b": 11.438, "c": 16.758}, "sites": [["K", "8a", 0, 0, 0], ["K", "8a", 0, 0, 0.218], ["K", "8a", 0, 0, 0.606], ["Fe", "8a", 0, 0, 0.414], ["Fe", "8a", 0, 0, 0.8001], ["O", "16b", 0.0159, 0.1825, 0.1121], ["O", "16b", 0.1201, 0.1188, 0.7343]], "relaxed_in": "r²SCAN+U (U = 2.5 eV on Fe)", "starting_structure": "a measured one from the Crystallography Open Database"}, "values": {"sites": {"K1": {"Vzz_1e21_V_per_m2": 4.22, "asymmetry": 0.73, "Vzz_axis": "at 82° to its shortest bond (to O)", "isotope": "39K", "quadrupole_coupling_size_MHz": 6.15, "highest_NQR_line_MHz": 3.34}, "K2": {"Vzz_1e21_V_per_m2": -4.15, "asymmetry": 0.76, "Vzz_axis": "towards a neighbouring O", "isotope": "39K", "quadrupole_coupling_size_MHz": 6.05, "highest_NQR_line_MHz": 3.3}, "K3": {"Vzz_1e21_V_per_m2": 5.81, "asymmetry": 0.87, "Vzz_axis": "at 72° to its shortest bond (to O)", "isotope": "39K", "quadrupole_coupling_size_MHz": 8.48, "highest_NQR_line_MHz": 4.74}, "Fe1": {"Vzz_1e21_V_per_m2": -13.0, "asymmetry": 0.98}, "Fe2": {"Vzz_1e21_V_per_m2": 0.79, "asymmetry": 0.43}, "O1": {"Vzz_1e21_V_per_m2": 3.68, "asymmetry": 0.28, "isotope": "17O", "quadrupole_coupling_size_MHz": 2.28, "highest_NQR_line_MHz": 0.673}, "O2": {"Vzz_1e21_V_per_m2": 5.86, "asymmetry": 0.2, "isotope": "17O", "quadrupole_coupling_size_MHz": 3.63, "highest_NQR_line_MHz": 1.08}}}, "ground_state": {"method": "r²SCAN+U", "program": "dft", "energy_above_hull_meV_per_atom": 36, "magnetic_order": "ferrimagnetic"}, "notes_on_the_results": {"notes": ["Where the asymmetry is near 1, Vzz's sign and axis say little.", "The remaining notes are on the crystal's structure and ground state.", "The crystal's relaxation began in space group Fddd with 18 atoms in the primitive cell, and didn't keep that symmetry.", "The lowest calculated mixture of competing phases rests on the fitted energy of Fe, with which that metal's compounds are usually off by 0.1 eV for each of its atoms, and seldom by over 0.3. Alloys and other metal-rich compounds of Fe are left out in r²SCAN+U, and one of them might lower the mixture.", "The electrons with a U may settle in several states, and this is the lowest that a search found in this cell."]}, "run_times": {"this_property": ["r²SCAN+U single point with electric field gradients (18 atoms, 160 k-points, spin-polarised): 55 s on 16 vCPUs (AMD EPYC)."]}}